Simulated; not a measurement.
{"formula": "BaAg2BiS4", "space_group": "I-42m", "property": "electric field gradients and quadrupole couplings", "method": {"name": "r²SCAN+rVV10", "program": "dft", "known_error": "In our tests on 74 crystals, 83 quadrupole couplings of various elements lay typically 10% from the measured ones, and within 25% four times in five, though small ones can be far off."}, "notes": ["The gradients are for atoms at rest. Vzz is the tensor's principal value of largest size. A coupling is the size of eQVzz/h, for the isotope's tabulated quadrupole moment Q (Stone, IAEA, INDC(NDS)-0833, 2021, and for Bi arXiv:2503.19488). The gradients are calculated with harder PAW data than usual, which can change the gradients at elements other than Bi by about a tenth.", "Spin–orbit coupling is left out, which can move the gradients at and beside Bi. In our tests it moved some heavy elements' by next to nothing, and Bi's in Bi₂Se₃ by over half."], "caution": "Some of these results are doubtful; see the notes after them.", "values": {"sites": {"Ag": {"Vzz_1e21_V_per_m2": 14.1, "asymmetry": 0.0}, "Ba": {"Vzz_1e21_V_per_m2": -4.0, "asymmetry": 0.0, "isotope": "137Ba", "quadrupole_coupling_size_MHz": 22.8, "highest_NQR_line_MHz": 11.4}, "Bi": {"Vzz_1e21_V_per_m2": -8.14, "asymmetry": 0.0, "Vzz_axis": "along c", "isotope": "209Bi", "quadrupole_coupling_size_MHz": 83.1, "highest_NQR_line_MHz": 13.9}, "S": {"Vzz_1e21_V_per_m2": -11.3, "asymmetry": 0.33, "isotope": "33S", "quadrupole_coupling_size_MHz": 18.9, "highest_NQR_line_MHz": 9.62}}}, "structure": {"cell": {"a": 7.046, "c": 8.01}, "sites": [["Ag", "4d", 0, 0.5, 0.25], ["Ba", "2a", 0, 0, 0], ["Bi", "2b", 0, 0, 0.5], ["S", "8i", 0.2174, 0.2174, 0.2928]], "relaxed_in": "r²SCAN+rVV10", "starting_structure": "a calculated one from the Alexandria database"}, "ground_state": {"method": "r²SCAN+rVV10", "program": "dft", "energy_above_hull_meV_per_atom": 90, "magnetic_order": "none"}, "notes_on_the_results": {"notes": ["By Löwdin's projections, Bi's p orbital along the axis of Vzz holds 0.74 electrons, and the two across it 0.72 each on average. These counts move charge from anions to cations, so they compare only between sites with like neighbours, and to about 0.03 electron. In our tests an imbalance of under 0.2 electron followed the gradient poorly.", "At Ag, Ba and S, a coarser mesh of k-points may change the gradient by up to a quarter, or by 0.04 × 10²¹ V/m² where it is small."]}, "run_times": {"this_property": ["r²SCAN+rVV10 single point with electric field gradients, 2 runs (8 atoms, 800 eV cutoff): 30 s (10×10×10 k-mesh) and 46 s (2,000 k-points) on 16 vCPUs (AMD EPYC).", "r²SCAN+rVV10 single point (8 atoms, 432 k-points): 26 s on 4 vCPUs (AMD EPYC).", "Together these used 22 vCPU-minutes."]}}